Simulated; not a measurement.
{"formula": "NaNpSe2", "space_group": "R-3m", "property": "magnetic ordering temperature, exchange couplings and magnons", "method": {"name": "r²SCAN+rVV10 fit to collinear orders' energies, with a classical Monte Carlo", "program": "The DFT code and UppASD 6.0.2", "known_error": "Our tests had too few crystals with such spins to give its error."}, "notes": ["These values belong to the calculated collinear order, which may well not be the real one, and another order would have others.", "The couplings are from the energies of collinear orders, with the relaxed crystal held. 16 runs were made, in cells of up to 16 atoms. The k-meshes have 48 to 100 points.", "The Curie–Weiss temperature is much rougher than an ordering temperature, and can have the wrong sign where couplings compete.", "With the same couplings, quantum spins S would have mean-field and Curie–Weiss temperatures (S + 1)/S times as large as these classical ones.", "The remaining notes are on the crystal's structure and ground state.", "A partly filled 5f shell has several states in r²SCAN, and a calculation can end in one that is up to 0.1 eV per atom above the lowest, with another gap and another ranking of the magnetic orders.", "The ground state's moments on neptunium are the spins alone, without the orbital moments that spin–orbit coupling brings. The real moments on neptunium, and their order, may be quite different, or they may vanish.", "r²SCAN puts the filled 5f levels of neptunium too high and the empty ones too low, so the real gap may be much wider than r²SCAN's.", "The ground state's two gaps alone don't show whether spin–orbit coupling has inverted the bands.", "With spin–orbit coupling a gap in r²SCAN+rVV10 is usually too narrow, unless the bands are inverted, so it needn't be nearer the real one than the gap without.", "r²SCAN+rVV10 can choose the wrong magnetic order, or give one to a crystal that really has none."], "caution": "Some of these results are doubtful; see the notes after them.", "structure": {"cell": {"a": 4.235, "c": 20.599}, "sites": [["Na", "3a", 0, 0, 0], ["Np", "3b", 0, 0, 0.5], ["Se", "6c", 0, 0, 0.2464]], "relaxed_in": "r²SCAN+rVV10", "starting_structure": "a calculated one from the Alexandria database"}, "values": {"curie_temperature_K": null}, "ground_state": {"method": "r²SCAN+rVV10", "program": "dft", "energy_above_hull_meV_per_atom": 0, "magnetic_order": "ferromagnetic", "kind_of_order_is_decided_in_this_method": false}, "notes_on_the_results": {"notes": ["The fit is too poor for any of the figures below to be given as a value. Such a misfit comes from couplings of more than two spins, from orbitals that are filled differently in different orders, or from longer couplings than could be fitted.", "They are fitted to E = −Σ J e·e over pairs of unit vectors, so a positive J favours parallel spins. There are 5 couplings, out to 8.5 Å, which take in those of longer bonds. Of the couplings, 1 is too small to tell from none, and taken as none. The fit misses the energies by 31 meV per spin, where those energies span 230 meV per spin. The spins are Np 4.0 μB, by the orders' net moments. Spin–orbit coupling is left out, and the functional describes the f moments of Np badly, so what follows may be far from the truth.", "The chief couplings in meV, each with the first atom's number of such neighbours: Np–Np −64.1 (6 at 4.23 Å), −15.5 (6 at 7.29 Å), +34.6 (6 at 7.33 Å), +18.0 (6 at 8.43 Å).", "All of one atom's couplings add up to: Np −163 meV.", "Cooled in UppASD, the model ends in a spiral with a period of about 6.3 Å, 290 meV per spin below this order. In that state the Np–Np pairs at 4.23 Å that are parallel in this order have a mean cosine of −0.49, and the Np–Np pairs at 7.29 Å that are parallel in this order have a mean cosine of −0.06.", "In a classical Monte Carlo (UppASD) the cooled state orders at 844 K, against 1560 K in mean field. That state isn't the collinear order that was calculated. The Curie–Weiss temperature is −629 K for these classical spins.", "The remaining notes are on the crystal's structure and ground state.", "The magnetic order is undecided, since the lowest states are too close to rank with confidence."]}, "run_times": {"this_property": ["r²SCAN+rVV10 single point, 6 runs (8 atoms, spin-polarised): from 48 s (100 k-points) to 4.6 min (96 k-points) on 4 vCPUs (Intel Xeon), summing to 15 min.", "r²SCAN+rVV10 single point, 10 runs (16 atoms, 48 k-points, spin-polarised): 82 s to 4.0 min each on 16 vCPUs (Intel Xeon), summing to 27 min.", "UppASD, classical Heisenberg Monte Carlo temperature scan with the model's ground state (1 spin and 12 couplings per cell, supercells of some thousands of spins): 28 s on 16 vCPUs (AMD EPYC).", "Together these used 8.3 vCPU-hours."]}}